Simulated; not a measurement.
{"formula": "Ho2In", "space_group": "P6_3/mmc", "property": "surface energy and work function", "of": {"face": "(1 0 -1 0)", "termination": "half a plane of Ho, with HoIn at 1.54 Å beneath it as cut"}, "method": {"name": "r²SCAN on a slab", "program": "our DFT code", "known_error": "In our r²SCAN tests on four faces of Fe and Ni, work functions were 0.25 to 1.0 eV too low, and Fe's mean surface energy matched measurement; other magnets' are untested."}, "notes": ["The slab was started in the crystal's magnetic order, and no other was tried at the face.", "The surface stress is rough: in our test on one face of a metal, it went from 0.8 to 1.9 N/m with the mesh and the thickness.", "The cut leaves half of one plane on each side, and a face that ends in a whole plane can have very different values.", "The cut breaks 22.5 Ho–In (3.08 to 3.50 Å) and 16.9 Ho–Ho (3.50 Å) bonds per nm², for the two new faces together.", "The slab is bare and stoichiometric. A learned potential (PET-OMat) chose its cut and starting positions, from which r²SCAN relaxed it. A reconstruction may have been missed, and no other thickness was tried.", "The remaining notes are on the crystal's structure and ground state.", "Ho is calculated as trivalent, with its 4f electrons held in the core, so their moment and levels are left out. Its PAW file is pslibrary's, regenerated with an added f projector that was set by agreement with VASP."], "caution": "The crystal's structure or ground state is in some doubt; see the notes after the results.", "values": {"surface_energy_J_per_m2": 1.12, "work_function_eV": 3.22, "tensile_surface_stress_averaged_over_directions_N_per_m": 0.7, "outer_atoms_move_out_from_slab_middle_A": {"Ho": -0.4}}, "structure": {"cell": {"a": 5.334, "c": 6.675}, "sites": [["Ho", "2a", 0, 0, 0], ["Ho", "2c", "1/3", "2/3", 0.25], ["In", "2d", "1/3", "2/3", 0.75]], "relaxed_in": "r²SCAN", "starting_structure": "a measured one from the Crystallography Open Database", "slab": {"atoms": 36, "thickness_A": 13.9, "surface_cell": {"a": 6.67, "b": 10.67, "gamma": 90.0}}}, "ground_state": {"method": "r²SCAN", "program": "our DFT code", "energy_above_hull_meV_per_atom": 0, "magnetic_order_without_4f_moments": "ferromagnetic", "kind_of_order_is_decided_in_this_method": false}, "notes_on_the_results": {"notes": ["Another cut of this face gives 1.17 J/m².", "The remaining notes are on the crystal's structure and ground state.", "The magnetic order is undecided, since the lowest states are too close to rank with confidence. DFT often gives a metal weak moments, outside its 4f shells, that the real one lacks, so this one's may not be real. In the real crystal, ordered 4f spins can induce such weak moments, and set their order."]}, "run_times": {"this_property": ["The learned potential PET-OMat, first guess at the structure, which DFT may not use (6 atoms): 7 s on 4 vCPUs (AMD EPYC).", "The learned potential PET-OMat, screening and relaxations of candidate slabs, 3 runs (at most 96 atoms): from 28 s (1 face) to 3.0 min (13 faces) on 16 vCPUs (AMD EPYC), summing to 4.0 min.", "Our DFT code, r²SCAN relaxation in a fixed cell, 6 runs (spin-polarised, cell with vacuum): from 24 s (12 atoms, 49 k-points, 4 steps) to 5.4 min (36 atoms, 24 k-points, 6 steps) on 16 vCPUs (AMD EPYC), summing to 12 min.", "Our DFT code, r²SCAN single point, 9 runs (spin-polarised): from 30 s (6 atoms, 1,350 k-points) to 5.1 min (36 atoms, 54 k-points, cell with vacuum) on 16 vCPUs (AMD EPYC), summing to 16 min.", "Our DFT code, r²SCAN single point (6 atoms, 1,210 k-points, spin-polarised): 48 s on 4 vCPUs (AMD EPYC).", "Together these used 8.6 vCPU-hours.", "These runs were for 5 cuts of its faces together."]}}